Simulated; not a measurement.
{"formula": "La2GaAlO6", "space_group": "C2/m", "property": "Seebeck coefficient against doping and temperature", "of": {"carriers": "electrons"}, "method": {"name": "Boltzmann equation at a constant relaxation time, on r²SCAN's bands with spin–orbit coupling", "program": "The DFT code and BoltzTraP2 26.3.1", "known_error": "In our only tests with gaps over 1 eV in r²SCAN, on three oxides and TiCoSb, whose gaps reach 2.2 eV, it fell short of all 14 measured coefficients, typically by a third."}, "notes": ["BoltzTraP2 interpolated the bands from 431 k-points that symmetry leaves distinct, and misses further points near the edges by about 2 meV.", "Each mass is that of one parabolic band with as many electrons and the same conductivity or Seebeck coefficient.", "The values without an axis are for grains of all orientations side by side. In so low a symmetry the axes are the conductivity's principal ones, which are found anew at each doping and temperature.", "While one sign of carrier conducts, the coefficient depends on how the relaxation time changes with energy, and not on its length. The second set of values has scattering in proportion to the density of states, which in doped crystals missed measurements by more, nearly always falling short, and sometimes had the wrong sign.", "The highest power factor is sought among the dopings of 10¹⁷ to 10²¹ per cm³ that give the coefficient the carriers' own sign, and leave the Fermi level within 0.5 eV of the gap.", "Doping only moves the Fermi level in the static crystal's bands, which is crude at 10²¹ per cm³. Phonon drag and polarons are left out, and whether the crystal can be so doped or so heated isn't calculated.", "The remaining notes are on the crystal's structure and ground state.", "The gap in r²SCAN is typically 20 to 30% too narrow, by our tests."], "structure": {"cell": {"a": 9.402, "b": 5.424, "c": 5.46, "beta": 125.44}, "sites": [["La", "4i", 0.2499, 0, 0.747], ["Ga", "2a", 0, 0, 0], ["Al", "2d", 0, 0.5, 0.5], ["O", "4i", 0.2546, 0, 0.1967], ["O", "8j", 0.0304, 0.2542, 0.2853]], "relaxed_in": "r²SCAN", "starting_structure": "a calculated one from the Alexandria database"}, "values": {"net_doping_per_cm3": [1e+18, 1e+19, 1e+20, 1e+21], "seebeck_coefficient_microvolt_per_K": {"300 K": [-451, -258, -96, -21], "600 K": [-543, -346, -163, -44], "900 K": [-599, -402, -212, -70]}, "seebeck_coefficient_with_scattering_by_density_of_states_microvolt_per_K": {"300 K": [-398, -208, -61, 7], "600 K": [-488, -292, -113, 10], "900 K": [-540, -342, -154, -5]}, "seebeck_coefficient_by_axis_microvolt_per_K": {"best conducting": {"300 K": [-451, -258, -96, -22], "600 K": [-543, -346, -164, -45], "900 K": [-600, -402, -213, -72]}, "second": {"300 K": [-451, -258, -96, -21], "600 K": [-543, -346, -163, -43], "900 K": [-598, -401, -211, -69]}, "third": {"300 K": [-452, -258, -96, -21], "600 K": [-543, -347, -164, -44], "900 K": [-600, -402, -212, -70]}}, "conductivity_over_relaxation_time_1e18_per_ohm_m_s": {"300 K": [0.038, 0.37, 3.5, 23], "600 K": [0.035, 0.35, 3.3, 21], "900 K": [0.031, 0.3, 2.9, 18]}, "conductivity_over_relaxation_time_by_axis_1e18_per_ohm_m_s": {"best conducting": {"300 K": [0.043, 0.43, 4.0, 26], "600 K": [0.04, 0.4, 3.8, 25], "900 K": [0.035, 0.35, 3.3, 21]}, "second": {"300 K": [0.037, 0.36, 3.4, 22], "600 K": [0.034, 0.34, 3.2, 20], "900 K": [0.03, 0.3, 2.8, 17]}, "third": {"300 K": [0.033, 0.33, 3.1, 20], "600 K": [0.03, 0.3, 2.9, 19], "900 K": [0.027, 0.27, 2.5, 16]}}, "fermi_level_above_the_conduction_band_bottom_eV": {"300 K": [-0.07, -0.01, 0.1, 0.4], "600 K": [-0.2, -0.08, 0.07, 0.38], "900 K": [-0.35, -0.17, 0.03, 0.33]}, "conductivity_mass_in_electron_masses": {"300 K": [0.75, 0.76, 0.8, 1.2], "600 K": [0.81, 0.82, 0.86, 1.3], "900 K": [0.92, 0.93, 0.98, 1.6]}, "seebeck_mass_in_electron_masses": {"300 K": [0.72, 0.72, 0.74, 0.71], "600 K": [0.73, 0.74, 0.74, 0.74], "900 K": [0.76, 0.76, 0.77, 0.8]}, "highest_power_factor_over_relaxation_time_1e10_W_per_m_K2_s": {"300 K": 3.4, "600 K": 8.8, "900 K": 14}, "doping_at_that_power_factor_per_cm3": {"300 K": 5e+19, "600 K": 1e+20, "900 K": 2e+20}, "seebeck_coefficient_at_that_power_factor_microvolt_per_K": {"300 K": -137, "600 K": -145, "900 K": -156}, "gap_of_these_bands_eV": 4.39}, "ground_state": {"method": "r²SCAN", "program": "dft", "energy_above_hull_meV_per_atom": 4, "magnetic_order": "none"}, "notes_on_the_results": {"notes": ["The bands have a gap of 4.39 eV, against a gap of 4.39 eV without spin–orbit coupling. r²SCAN puts empty f bands too low and filled ones too high, so these results would be unreliable if the narrow f bands of La lay near a band edge, which this calculation doesn't tell.", "Within 0.3 eV of their bottom, the conduction bands have minima at Γ (one valley).", "The remaining notes are on the crystal's structure and ground state.", "The crystal's relaxation began in space group P2_1/c with 20 atoms in the primitive cell, and ended within 0.03 Å of the higher symmetry of space group C2/m."]}, "run_times": {"this_property": ["r²SCAN+SOC single point with band energies, 3 runs (10 atoms, 72 k-points): from 15 s (bands at 68 k-points) to 35 s (bands at 303 k-points) on 16 vCPUs (Intel Xeon), summing to 69 s.", "BoltzTraP2, band interpolation and Boltzmann transport (10 atoms, 17 bands, 431 irreducible k-points): 16 s on 4 vCPUs (AMD EPYC).", "BoltzTraP2, band interpolation and search for valleys (10 atoms, 17 bands, 431 irreducible k-points): 6 s on 4 vCPUs (AMD EPYC).", "Together these used 20 vCPU-minutes."]}}